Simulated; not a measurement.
{"formula": "Sr2ErRuO6", "space_group": "P2_1/c", "property": "magnetic ground state among collinear orders", "method": {"name": "r²SCAN", "program": "our DFT code", "known_error": "On insulators without a U in our tests, it told rightly whether a magnet has a net moment or is an antiferromagnet in 124 of 135, missed measured ordered moments by 0.4 μB on average, and gave an order to 9 of 22 that really have none. Its competing phases and elements may have used one too. Put on one zero, their energies agreed within 0.13 meV per atom in nine of ten, but about one magnetic run in fifty ended in another state."}, "notes": ["The moments are spins alone, and a site's is that within a sphere whose radius is about 0.4 of its atom's shortest bond. That holds only a third to three quarters of a 4d or 5d ion's spin.", "A label such as O1 counts that element's sites, in the structure's order.", "Er is calculated as trivalent, with its 4f electrons held in the core, so their moment and levels are left out. Its PAW file is pslibrary's, regenerated with an added f projector that was set by agreement with VASP."], "caution": "Some of these results are doubtful; see the notes after them.", "values": {"magnetic_order_without_4f_moments": "antiferromagnetic", "kind_of_order_is_decided_in_this_method": true, "net_moment_without_4f_moments_μB_per_formula_unit": 0.0, "site_moments_without_4f_moments_μB": {"Ru": [1.59, -1.59], "O1": [0.1, -0.1], "O2": [0.11, -0.11], "O3": [0.1, -0.1]}, "list_of_orders": [{"order": "the ground state's order (spins opposed in 2/3 of the Ru–Ru pairs at 5.75 Å and 2/3 at 5.77 Å)", "energy_meV_per_magnetic_atom": -39}, {"order": "spins opposed in 1/3 of the Ru–Ru pairs at 5.75 Å and 2/3 at 5.77 Å", "energy_meV_per_magnetic_atom": -32}, {"order": "spins opposed in all of the Ru–Ru pairs at 5.75 Å and none at 5.77 Å", "energy_meV_per_magnetic_atom": -31}, {"order": "spins opposed in 2/3 of the Ru–Ru pairs at 5.75 Å and 1/3 at 5.77 Å", "energy_meV_per_magnetic_atom": -29}, {"order": "parallel spins", "energy_meV_per_magnetic_atom": 0}]}, "structure": {"cell": {"a": 5.748, "b": 5.774, "c": 9.936, "beta": 125.05}, "sites": [["Sr", "4e", 0.2574, 0.0308, 0.7507], ["Er", "2a", 0, 0, 0], ["Ru", "2d", 0.5, 0, 0.5], ["O", "4e", 0.1966, 0.015, 0.2651], ["O", "4e", 0.268, 0.7031, 0.0357], ["O", "4e", 0.3362, 0.2306, 0.0369]], "relaxed_in": "r²SCAN", "starting_structure": "a measured one from the Crystallography Open Database"}, "measured": ["The measured ordered moment of its Er atoms is 4.59 μB, at 4.2 K, by neutron diffraction (quoted by Doi et al., Journal of Materials Chemistry, 2003). The calculation holds the 4f electrons of Er in the core, and so leaves out their moments.", "The measured ordered moment of its Ru atoms is 1.74 μB, at 4.2 K, by neutron diffraction (quoted by Doi et al., Journal of Materials Chemistry, 2003). The order that was measured isn't listed here, so this moment says nothing for or against the calculated order.", "An ordered moment that is measured by neutrons includes the orbital part, and in an antiferromagnet is lowered by zero-point fluctuations of the spins, while a calculated one is the spin within a sphere."], "ground_state": {"method": "r²SCAN", "program": "our DFT code", "energy_above_hull_meV_per_atom": 0}, "notes_on_the_results": {"notes": ["By their coarse meshes of k-points, the list's energies can be several meV off.", "With no atom moved, an order that alternates from cell to cell lies 0.7 meV per Ru lower than the order that the search found.", "Spins are opposed in 2/3 of the Ru–Ru pairs at 5.75 Å and in 2/3 at 5.77 Å. The spins form alternating (001) layers, 4.1 Å apart.", "This is the lowest state found from nine collinear starts. The list's distances and energies, per Ru, are from rougher runs with fewer k-points, on the structure relaxed from parallel spins. With the full k-points, and relaxed only where that promised a gain, this state lies 39 meV per Ru below parallel spins. Relaxing this order promised next to no gain, so its structure is the one to which the parallel start relaxed. The list leaves out further states, from −21 up.", "Without a U, the gap in r²SCAN of a compound with moments on an open d shell can be several times too narrow.", "The ground state leaves out spin–orbit coupling, which is strong on Ru, and can change or remove the moments, and with them the order and any gap."]}}